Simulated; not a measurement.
{"formula": "PdAu3Ga3", "space_group": "C2/m", "property": "plasma frequency and Fermi velocity", "method": {"name": "r²SCAN", "program": "The DFT code and BoltzTraP2 26.3.1", "known_error": "In our tests on 28 metals, its plasma frequencies missed the measured ones by 13% in the median and were mostly too high, most of all in the magnets Fe and FeSn, at 1.7 and 2.6 times the measured."}, "notes": ["BoltzTraP2 interpolated the bands from 1845 irreducible k-points. The sums over the Fermi surface are at 300 K, without spin–orbit coupling. The plasma frequency is Drude's, unscreened. All electrons are taken to have one mean free path λ, which isn't calculated. Correlations that make electrons heavier are left out."], "structure": {"cell": {"a": 7.897, "b": 12.238, "c": 5.36, "beta": 98.77}, "sites": [["Pd", "4i", 0.1898, 0, 0.3165], ["Au", "4g", 0, 0.1855, 0], ["Au", "4h", 0, 0.1771, 0.5], ["Au", "4i", 0.4531, 0, 0.744], ["Ga", "4i", 0.1419, 0, 0.8086], ["Ga", "8j", 0.169, 0.3278, 0.7736]], "relaxed_in": "r²SCAN", "starting_structure": "a calculated one from the Alexandria database"}, "values": {"plasma_frequency_eV": 4.12, "rms_fermi_velocity_1e5_m_per_s": 6.97, "resistivity_times_mean_free_path_1e-16_ohm_m2": 21.9, "lowest_plasma_frequency_eV": 3.81, "highest_plasma_frequency_eV": 4.6, "resistivity_times_mean_free_path_along_best_axis_1e-16_ohm_m2": 18.6, "resistivity_times_mean_free_path_along_worst_axis_1e-16_ohm_m2": 24.6}, "ground_state": {"method": "r²SCAN", "program": "dft", "energy_above_hull_meV_per_atom": 94, "magnetic_order": "none"}, "notes_on_the_results": {"notes": ["The plasma frequency is 4.60 eV at 2° from the normal to the bc plane, 3.90 along b and 3.81 at 2° from c, with a root mean square of 4.12. On their own k-mesh, these sums have 0.24 states per eV and atom at the Fermi level.", "The resistivity times λ is 18.6 × 10⁻¹⁶ Ω m² normal to the bc plane, 23.5 along b and 24.6 along c, with a harmonic mean of 21.9."]}, "run_times": {"this_property": ["r²SCAN single point with band energies, 8 runs (14 atoms, 200 k-points): from 31 s (bands at 922 k-points) to 2.0 min (bands at 923 k-points) on 16 vCPUs, summing to 7.5 min.", "BoltzTraP2, band interpolation and Boltzmann transport, 4 runs (14 atoms): from 5 s (5 bands, 97 irreducible k-points) to 17 s (6 bands, 1,845 irreducible k-points) on 4 vCPUs (AMD EPYC), summing to 34 s.", "Together these used 2.0 vCPU-hours."]}}